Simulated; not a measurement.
{"series": "A free film of monoclinic (P2₁/c) ZrO2 with (001) faces, 6 layers of cations thick, at its crystal's own lattice, with n × (HCl taken up) on each face of the cell", "what_changes": "the number n", "about": "These values are gathered from the members' own records, and the series may have further members that aren't given here. A pair of members is compared in the methods that have both. The methods disagree on it if two put it in opposite orders, each by more than any stated margin, and it's otherwise too close to tell if one is within that margin. Signs are counted likewise. A percentage is null where the mean size is within the margin. Agreement between methods doesn't show that they're right.", "quantities": [{"quantity": "the mean surface energy of its two faces, against free HCl at 0 K, in J/m²", "methods_and_checks": ["Single points, in VASP unless another code is named, on r²SCAN+rVV10 structures that the learned potential PET-MAD searched, at 0 K with static nuclei. One-shot HSE06 is HSE06's energy and levels on r²SCAN+rVV10's orbitals, without self-consistency. It hasn't been checked against measurements. A search with twice the effort, from another seed, found a lower form, by over 0.02 J/m², in 3 of 34 films with an ending or moved ions that keep their phase. The largest gain was 0.09 J/m², or 8% of their mean surface energy. The records give the forms so found, but a film with no such start may have missed as much."], "members": [{"member": "n = 1", "r²SCAN+rVV10": 0.546, "r²SCAN": 0.435, "PBEsol": 0.427, "LDA": 0.447, "one-shot HSE06": 0.398, "HSE06": 0.398}, {"member": "n = 2", "r²SCAN+rVV10": -0.155, "r²SCAN": -0.143, "PBEsol": -0.17, "LDA": -0.423, "one-shot HSE06": -0.085, "HSE06": -0.089}], "agreement": {"margin": 0.02, "all methods": {"on_each_member's_sign": {"agree": 2, "disagree": 0}, "on_each_pair's_order": {"agree": 1, "disagree": 0}}, "r²SCAN against r²SCAN+rVV10": {"on_each_member's_sign": {"agree": 2, "disagree": 0}, "on_each_pair's_order": {"agree": 1, "disagree": 0}, "mean_difference": -0.0495, "mean_absolute_difference_as_percent_of_the_mean_size": 17.5, "mean_absolute_difference_in_changes_between_members_as_percent_of_their_mean_size": 17.5}, "PBEsol against r²SCAN+rVV10": {"on_each_member's_sign": {"agree": 2, "disagree": 0}, "on_each_pair's_order": {"agree": 1, "disagree": 0}, "mean_difference": -0.067, "mean_absolute_difference_as_percent_of_the_mean_size": 19.1, "mean_absolute_difference_in_changes_between_members_as_percent_of_their_mean_size": 14.8}, "LDA against r²SCAN+rVV10": {"on_each_member's_sign": {"agree": 2, "disagree": 0}, "on_each_pair's_order": {"agree": 1, "disagree": 0}, "mean_difference": -0.184, "mean_absolute_difference_as_percent_of_the_mean_size": 52.4, "mean_absolute_difference_in_changes_between_members_as_percent_of_their_mean_size": 24.1}, "one-shot HSE06 against r²SCAN+rVV10": {"on_each_member's_sign": {"agree": 2, "disagree": 0}, "on_each_pair's_order": {"agree": 1, "disagree": 0}, "mean_difference": -0.039, "mean_absolute_difference_as_percent_of_the_mean_size": 31.1, "mean_absolute_difference_in_changes_between_members_as_percent_of_their_mean_size": 31.1}, "HSE06 against r²SCAN+rVV10": {"on_each_member's_sign": {"agree": 2, "disagree": 0}, "on_each_pair's_order": {"agree": 1, "disagree": 0}, "mean_difference": -0.041, "mean_absolute_difference_as_percent_of_the_mean_size": 30.5, "mean_absolute_difference_in_changes_between_members_as_percent_of_their_mean_size": 30.5}}}, {"quantity": "the film's energy over the compound's usual crystal, against free HCl at 0 K, in meV per cation", "methods_and_checks": ["Single points, in VASP unless another code is named, on r²SCAN+rVV10 structures that the learned potential PET-MAD searched, at 0 K with static nuclei. One-shot HSE06 is HSE06's energy and levels on r²SCAN+rVV10's orbitals, without self-consistency. It hasn't been checked against measurements. A search with twice the effort, from another seed, found a lower form, by over 0.02 J/m², in 3 of 34 films with an ending or moved ions that keep their phase. The largest gain was 0.09 J/m², or 8% of their mean surface energy. The records give the forms so found, but a film with no such start may have missed as much."], "members": [{"member": "n = 1", "r²SCAN+rVV10": 152.4, "r²SCAN": 121.5, "PBEsol": 119.2, "LDA": 124.8, "one-shot HSE06": 111.0, "HSE06": 111.2}, {"member": "n = 2", "r²SCAN+rVV10": -43.2, "r²SCAN": -40.0, "PBEsol": -47.5, "LDA": -118.2, "one-shot HSE06": -23.8, "HSE06": -25.0}], "agreement": {"margin": 3.0, "all methods": {"on_each_member's_sign": {"agree": 2, "disagree": 0}, "on_each_pair's_order": {"agree": 1, "disagree": 0}}, "r²SCAN against r²SCAN+rVV10": {"on_each_member's_sign": {"agree": 2, "disagree": 0}, "on_each_pair's_order": {"agree": 1, "disagree": 0}, "mean_difference": -13.9, "mean_absolute_difference_as_percent_of_the_mean_size": 17.4, "mean_absolute_difference_in_changes_between_members_as_percent_of_their_mean_size": 17.4}, "PBEsol against r²SCAN+rVV10": {"on_each_member's_sign": {"agree": 2, "disagree": 0}, "on_each_pair's_order": {"agree": 1, "disagree": 0}, "mean_difference": -18.8, "mean_absolute_difference_as_percent_of_the_mean_size": 19.2, "mean_absolute_difference_in_changes_between_members_as_percent_of_their_mean_size": 14.8}, "LDA against r²SCAN+rVV10": {"on_each_member's_sign": {"agree": 2, "disagree": 0}, "on_each_pair's_order": {"agree": 1, "disagree": 0}, "mean_difference": -51.3, "mean_absolute_difference_as_percent_of_the_mean_size": 52.5, "mean_absolute_difference_in_changes_between_members_as_percent_of_their_mean_size": 24.2}, "one-shot HSE06 against r²SCAN+rVV10": {"on_each_member's_sign": {"agree": 2, "disagree": 0}, "on_each_pair's_order": {"agree": 1, "disagree": 0}, "mean_difference": -11.0, "mean_absolute_difference_as_percent_of_the_mean_size": 31.1, "mean_absolute_difference_in_changes_between_members_as_percent_of_their_mean_size": 31.1}, "HSE06 against r²SCAN+rVV10": {"on_each_member's_sign": {"agree": 2, "disagree": 0}, "on_each_pair's_order": {"agree": 1, "disagree": 0}, "mean_difference": -11.5, "mean_absolute_difference_as_percent_of_the_mean_size": 30.4, "mean_absolute_difference_in_changes_between_members_as_percent_of_their_mean_size": 30.4}}}, {"quantity": "the film's gap, in eV", "methods_and_checks": ["Single points, in VASP unless another code is named, on r²SCAN+rVV10 structures that the learned potential PET-MAD searched, at 0 K with static nuclei. One-shot HSE06 is HSE06's energy and levels on r²SCAN+rVV10's orbitals, without self-consistency. The crystals' ionisation energies in HSE06, one-shot or self-consistent, against 9 from photoemission on oxides and GaN: 7% off on average (our mark is 10%), and 3 are too large in size; the changes between them are 71% off (mark 50%), and 24 of 27 go the right way. This missed our marks. A search with twice the effort, from another seed, found a lower form, by over 0.02 J/m², in 3 of 34 films with an ending or moved ions that keep their phase. The largest gain was 0.09 J/m², or 8% of their mean surface energy. The records give the forms so found, but a film with no such start may have missed as much. With hydrogen on the faces, the levels depend on which of several nearly tied arrangements is lowest. In 33 of our first 94 watered films with several forms, those within 0.1 eV of each other differed by over 0.5 eV in the vacuum's step, and by up to 1.9 eV, or 30% of an ionisation energy. One-shot gaps are wider than self-consistent ones by 10% in TiO2, 32% in CeO2, and within 5% of them in our other compounds that had both."], "members": [{"member": "n = 1", "r²SCAN+rVV10": 3.9, "one-shot HSE06": 5.07, "HSE06": 4.95}, {"member": "n = 2", "r²SCAN+rVV10": 3.44, "one-shot HSE06": 4.54, "HSE06": 4.39}], "agreement": {"margin": 0.05, "all methods": {"on_each_member's_sign": {"agree": 2, "disagree": 0}, "on_each_pair's_order": {"agree": 1, "disagree": 0}}, "one-shot HSE06 against r²SCAN+rVV10": {"on_each_member's_sign": {"agree": 2, "disagree": 0}, "on_each_pair's_order": {"agree": 1, "disagree": 0}, "mean_difference": 1.14, "mean_absolute_difference_as_percent_of_the_mean_size": 30.9, "mean_absolute_difference_in_changes_between_members_as_percent_of_their_mean_size": 15.2}, "HSE06 against r²SCAN+rVV10": {"on_each_member's_sign": {"agree": 2, "disagree": 0}, "on_each_pair's_order": {"agree": 1, "disagree": 0}, "mean_difference": 1.0, "mean_absolute_difference_as_percent_of_the_mean_size": 27.2, "mean_absolute_difference_in_changes_between_members_as_percent_of_their_mean_size": 21.7}}}, {"quantity": "the crystal's ionisation energy through the film's faces, as their mean, in eV", "methods_and_checks": ["Single points, in VASP unless another code is named, on r²SCAN+rVV10 structures that the learned potential PET-MAD searched, at 0 K with static nuclei. One-shot HSE06 is HSE06's energy and levels on r²SCAN+rVV10's orbitals, without self-consistency. The crystals' ionisation energies in HSE06, one-shot or self-consistent, against 9 from photoemission on oxides and GaN: 7% off on average (our mark is 10%), and 3 are too large in size; the changes between them are 71% off (mark 50%), and 24 of 27 go the right way. This missed our marks. A search with twice the effort, from another seed, found a lower form, by over 0.02 J/m², in 3 of 34 films with an ending or moved ions that keep their phase. The largest gain was 0.09 J/m², or 8% of their mean surface energy. The records give the forms so found, but a film with no such start may have missed as much. With hydrogen on the faces, the levels depend on which of several nearly tied arrangements is lowest. In 33 of our first 94 watered films with several forms, those within 0.1 eV of each other differed by over 0.5 eV in the vacuum's step, and by up to 1.9 eV, or 30% of an ionisation energy. One-shot gaps are wider than self-consistent ones by 10% in TiO2, 32% in CeO2, and within 5% of them in our other compounds that had both."], "members": [{"member": "n = 1", "r²SCAN+rVV10": 7.64, "one-shot HSE06": 8.37, "HSE06": 8.36}, {"member": "n = 2", "r²SCAN+rVV10": 8.99, "one-shot HSE06": 9.73, "HSE06": 9.74}], "agreement": {"margin": 0.05, "all methods": {"on_each_member's_sign": {"agree": 2, "disagree": 0}, "on_each_pair's_order": {"agree": 1, "disagree": 0}}, "one-shot HSE06 against r²SCAN+rVV10": {"on_each_member's_sign": {"agree": 2, "disagree": 0}, "on_each_pair's_order": {"agree": 1, "disagree": 0}, "mean_difference": 0.735, "mean_absolute_difference_as_percent_of_the_mean_size": 8.8, "mean_absolute_difference_in_changes_between_members_as_percent_of_their_mean_size": 0.7}, "HSE06 against r²SCAN+rVV10": {"on_each_member's_sign": {"agree": 2, "disagree": 0}, "on_each_pair's_order": {"agree": 1, "disagree": 0}, "mean_difference": 0.735, "mean_absolute_difference_as_percent_of_the_mean_size": 8.8, "mean_absolute_difference_in_changes_between_members_as_percent_of_their_mean_size": 2.2}}}, {"quantity": "the energy of the change from the bare film, against free HCl at 0 K, in eV for each (HCl taken up)", "methods_and_checks": ["Single points, in VASP unless another code is named, on r²SCAN+rVV10 structures that the learned potential PET-MAD searched, at 0 K with static nuclei. One-shot HSE06 is HSE06's energy and levels on r²SCAN+rVV10's orbitals, without self-consistency. It hasn't been checked against measurements. A search with twice the effort, from another seed, found a lower form, by over 0.02 J/m², in 3 of 34 films with an ending or moved ions that keep their phase. The largest gain was 0.09 J/m², or 8% of their mean surface energy. The records give the forms so found, but a film with no such start may have missed as much."], "members": [{"member": "n = 1", "r²SCAN+rVV10": -2.144, "r²SCAN": -1.918, "PBEsol": -1.877, "LDA": -2.333, "one-shot HSE06": -1.807, "HSE06": -1.806}, {"member": "n = 2", "r²SCAN+rVV10": -1.659, "r²SCAN": -1.443, "PBEsol": -1.438, "LDA": -1.896, "one-shot HSE06": -1.308, "HSE06": -1.312}], "agreement": {"margin": 0.03, "all methods": {"on_each_member's_sign": {"agree": 2, "disagree": 0}, "on_each_pair's_order": {"agree": 1, "disagree": 0}}, "r²SCAN against r²SCAN+rVV10": {"on_each_member's_sign": {"agree": 2, "disagree": 0}, "on_each_pair's_order": {"agree": 1, "disagree": 0}, "mean_difference": 0.221, "mean_absolute_difference_as_percent_of_the_mean_size": 11.6, "mean_absolute_difference_in_changes_between_members_as_percent_of_their_mean_size": 2.1}, "PBEsol against r²SCAN+rVV10": {"on_each_member's_sign": {"agree": 2, "disagree": 0}, "on_each_pair's_order": {"agree": 1, "disagree": 0}, "mean_difference": 0.244, "mean_absolute_difference_as_percent_of_the_mean_size": 12.8, "mean_absolute_difference_in_changes_between_members_as_percent_of_their_mean_size": 9.5}, "LDA against r²SCAN+rVV10": {"on_each_member's_sign": {"agree": 2, "disagree": 0}, "on_each_pair's_order": {"agree": 1, "disagree": 0}, "mean_difference": -0.213, "mean_absolute_difference_as_percent_of_the_mean_size": 11.2, "mean_absolute_difference_in_changes_between_members_as_percent_of_their_mean_size": 9.9}, "one-shot HSE06 against r²SCAN+rVV10": {"on_each_member's_sign": {"agree": 2, "disagree": 0}, "on_each_pair's_order": {"agree": 1, "disagree": 0}, "mean_difference": 0.344, "mean_absolute_difference_as_percent_of_the_mean_size": 18.1, "mean_absolute_difference_in_changes_between_members_as_percent_of_their_mean_size": 2.9}, "HSE06 against r²SCAN+rVV10": {"on_each_member's_sign": {"agree": 2, "disagree": 0}, "on_each_pair's_order": {"agree": 1, "disagree": 0}, "mean_difference": 0.343, "mean_absolute_difference_as_percent_of_the_mean_size": 18.0, "mean_absolute_difference_in_changes_between_members_as_percent_of_their_mean_size": 1.9}}}, {"quantity": "the mean surface stress, in N/m", "methods_and_checks": ["Single points, in VASP unless another code is named, on r²SCAN+rVV10 structures that the learned potential PET-MAD searched, at 0 K with static nuclei. One-shot HSE06 is HSE06's energy and levels on r²SCAN+rVV10's orbitals, without self-consistency. It hasn't been checked against measurements. A search with twice the effort, from another seed, found a lower form, by over 0.02 J/m², in 3 of 34 films with an ending or moved ions that keep their phase. The largest gain was 0.09 J/m², or 8% of their mean surface energy. The records give the forms so found, but a film with no such start may have missed as much."], "members": [{"member": "n = 1", "r²SCAN+rVV10": -0.46}, {"member": "n = 2", "r²SCAN+rVV10": -2.6}]}]}